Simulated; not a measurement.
{"material": "amorphous SiO₂/largely crystalline HfO₂ with an oxide layer of 50% Be and 50% P, at 3.6×10¹⁴ cations/cm²", "family": "thinner and thicker dipole layers between amorphous silica and largely crystalline hafnia", "design": {"dopant": "P", "codopant": "Be", "share": 50, "cations": 4}, "added_cations_1e14_per_cm2": {"Be": 1.81, "P": 1.81}, "method": "Learned potentials made this structure. NEP89 quenched the two films, and PET-MAD relaxed them, and then, with every mass set to 25 u, melted the middle of the stack at 5000 K, held it at 3200 K for 4.5 ps, cooled it to 1400 K in 9 ps and then to 100 K, and relaxed it. r²SCAN in our DFT code at 500 eV (PAW, Γ point, dipole correction) then relaxed it for up to 12 steps, towards 0.12 eV/Å. Atoms tagged 0 stayed where the potentials put them, and those tagged 2 moved as one body. The undoped stacks' and crystalline oxides' values were calculated beforehand in our DFT code, with the same PAW files. A threshold shift is the vacuum step of a blank, which is the same stack with a layer of HfO₂, less this stack's. In trials with P alone, at eight cations a cell, no chain of bonds joined the silica to the hafnia in 3 of 16 cells. The shift of such a cell is that of two separate faces with the oxide between them, and not of a bonded gate stack. The blank's layer has as many cations as this one. What HSE06 adds to the blank is taken from a blank with eight. No cell was tested for whether bonds still join the silica to the hafnia.", "check_against_measurements": {"summary": "At these doses this method failed its check, on La, Al and Y. With 4 cations their shifts from the blank were 0.165 V off (root mean square), where predicting no shift gives 0.166, and with 12 they were 0.37 V off, against 0.29. From the stack with no layer, which wasn't the check's zero, they were 0.05 and 0.20 V off. At both doses the three came out in the measured order, and differences between them were 0.04 and 0.31 V off, against 0.26 and 0.47 for predicting none. The measured values were interpolated or scaled from other doses. The other elements, and the gap, thickness and energy, are unchecked.", "properties": {}}, "limits": "There is no silicon channel, gate metal or fixed charge, and the layer was put at the interface by hand. The potentials have no explicit long-range electrostatics. PET-MAD's energies favour large dipoles more than r²SCAN's do, so it probably exaggerates differences between layers. The slab's free faces can set its gap. The melt's height is fixed by an assumed volume for each oxide, which the added thickness mostly repeats.", "zero_of_the_shifts": "The blank only adds HfO₂ to HfO₂, which should shift nothing, yet its vacuum step lies 0.21 ± 0.05 V from that of the stack with no layer, for an unknown cause. So the zero of these shifts is unsure by about that much, and those from the blank were mostly more negative than the measured ones. This layer's mean shift is negative from the blank and positive from the stack with no layer, so the calculation doesn't show which way it moves a threshold.", "cells": 127, "threshold_shift_V": {"mean": -0.17, "standard_error": 0.089}, "added_thickness_angstrom": {"mean": 1.301, "standard_error": 0.022}, "slab_gap_r2SCAN_plus_HSE06_opening_eV": {"mean": 4.898, "standard_error": 0.062}, "energy_per_cation_from_crystalline_oxide_eV": {"mean": -0.069, "standard_error": 0.063}, "single_cells_shifts_V": [-1.1, 0.5, -0.65, 0.89, -0.07, -0.72, 0.18, 0.39, -0.92, -3.29, -0.07, -1.72, -1.6, 0.35, 1.15, -0.46, -0.22, 1.12, -0.4, 1.47, 0.03, -1.4, -0.91, -0.49, 0.44, -0.31, -0.37, 0.58, 0.08, 0.38, -0.41, -1.03, -1.11, -0.39, -0.33, -0.58, 0.05, 0.63, -0.29, 0.25, -0.79, -0.17, 0.39, 0.06, -1.01, -2.0, 0.47, -0.57, 0.7, 0.26, -1.11, 0.58, -0.81, 0.31, -0.66, -1.24, -0.92, 0.21, -0.31, 0.56, -2.05, 0.54, 0.21, -0.3, 0.23, -2.2, -0.14, -0.58, -0.63, 0.9, 0.0, 1.2, -0.08, -0.08, 0.01, 0.47, -0.32, -0.72, -1.6, -0.78, 1.79, 0.4, 2.16, -0.07, -0.95, 0.81, -2.57, -0.45, -0.45, 1.83, -2.36, -1.03, 1.94, 0.22, -1.52, -0.39, 1.3, -0.54, -0.47, 1.01, 0.98, -0.51, 1.31, 0.08, 0.47, -2.08, 1.16, -0.37, 1.45, -1.93, -0.87, -0.98, 0.74, -0.61, 0.5, -1.03, 0.78, 0.48, 0.33, 0.18, -0.52, -1.19, 2.41, -0.74, -1.72, 1.36, 0.34], "report": "Means over 127 cells, each ± its standard error. Learned potentials melted, quenched and relaxed them, and r²SCAN relaxed their middles further.\nLeft out: 1 because the gap was under 0.2 eV.\nThreshold shift from the blank: −0.17 ± 0.09 V. Single cells scatter by 1.01 V, with quartiles of −0.76, −0.17 and +0.47 V.\nThat is a dipole of −0.12 ± 0.07 D for each added cation, counted positive where the hafnia's side is positive.\nFrom the stack with no layer, the shift would be +0.04 ± 0.09 V. At this dose that zero came nearer the measurements, on the three elements that were compared. The two zeros give opposite signs here.\nFormal ionic charges on the same atoms, with no electronic screening, would give −0.36 ± 0.29 V from the blank.\nIn 3 of the cells, HSE06 at fixed atoms moves the shift by −0.05 ± 0.02 V. That isn't included.\nNo measured shift was compared for Be.\nNo measured shift was compared for P.\nBe: effective coordination number 3.1, with Be–O bonds of 1.56 Å. Of its oxygens, 43% also bind Si and 56% Hf. Its depths have a standard deviation of 2.0 Å.\nP: effective coordination number 3.9, with P–O bonds of 1.54 Å. Of its oxygens, 21% also bind Si and 67% Hf. Its depths have a standard deviation of 1.3 Å.\nAgainst the stack with no layer, Si–O–Si bridges change by −0.4 ± 0.2 a cell, and oxygens on just one Si by +0.8 ± 0.3. Against the blank, whose HfO₂ itself opens about two bridges, they change by +1.2 ± 0.2 and −2.3 ± 0.4.\nThickness added to the stack with no layer: +1.30 ± 0.02 Å. The melt was held 1.20 Å taller, by an assumed 33.1 Å³ for each added cation with its oxygen, so this thickness mostly repeats an input.\nGap of the whole slab: 4.90 ± 0.06 eV, against 5.13 in the blank. It is r²SCAN's mean of 3.84 eV, plus the 1.06 eV that HSE06 adds in 3 of the cells.\nIn r²SCAN the highest filled state lies 95% on O, with 41% in the two unmelted outer layers. In r²SCAN the lowest empty state lies 51% on Hf, 43% on O, 5% on Si, with 62% in the two unmelted outer layers. A state's shares are as our DFT code divides it among the atoms, and another division would give other shares.\nEnergy to take in a cation from BeO (space group 186, relaxed in r²SCAN in VASP) and P₂O₅ (space group 62, relaxed in r²SCAN in VASP): −0.07 ± 0.06 eV. It includes what the fast quench leaves in the glass.\nIn trials with P alone, at eight cations a cell, no chain of bonds joined the silica to the hafnia in 3 of 16 cells. The shift of such a cell is that of two separate faces with the oxide between them, and not of a bonded gate stack.\nThe blank's layer has as many cations as this one. What HSE06 adds to the blank is taken from a blank with eight. No cell was tested for whether bonds still join the silica to the hafnia.\nr²SCAN's root mean square force on the melted atoms was 0.20 eV/Å before it relaxed them. The largest force left in a cell has a median of 0.10 eV/Å, and is at most 1.39.", "run_times": ["melt and quench of 2 cells with the learned potential PET-MAD, 64 runs (155 atoms): 3,953 to 5,178 s each on 4 vCPUs (AMD EPYC).", "r²SCAN relaxation in our DFT code, 128 runs (155 atoms): 99 to 904 s each on 16 vCPUs (AMD EPYC, Intel Xeon).", "HSE06 single point in our DFT code, 3 runs (155 atoms): 358 to 512 s each on 16 vCPUs (AMD EPYC)."]}